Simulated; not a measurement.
{"formula": "Rb4CeO4", "space_group": "P-1", "property": "electric field gradients and quadrupole couplings", "method": {"name": "r²SCAN", "program": "dft", "known_error": "In our tests on 74 crystals, 83 quadrupole couplings of various elements lay typically 10% from the measured ones, and within 25% four times in five, though small ones can be far off."}, "notes": ["The gradients are for atoms at rest. Vzz is the tensor's principal value of largest size. A coupling is the size of eQVzz/h, for the isotope's tabulated quadrupole moment Q (Stone, IAEA, INDC(NDS)-0833, 2021). A site's number counts its element's sites in the structure's order.", "Spin–orbit coupling is left out, which can move the gradients at and beside Ce. In our tests it moved some heavy elements' by next to nothing, and Bi's in Bi₂Se₃ by over half.", "The remaining notes are on the crystal's structure and ground state.", "The gap in r²SCAN is typically 20 to 30% too narrow, by our tests."], "caution": "The crystal's structure or ground state is in some doubt; see the notes after the results.", "structure": {"cell": {"a": 6.949, "b": 6.97, "c": 10.454, "alpha": 79.36, "beta": 71.59, "gamma": 67.11}, "sites": [["Rb", "2i", 0.0119, 0.2724, 0.4419], ["Rb", "2i", 0.0953, 0.7334, 0.1784], ["Rb", "2i", 0.2544, 0.2342, 0.0234], ["Rb", "2i", 0.4587, 0.2226, 0.6117], ["Ce", "2i", 0.3473, 0.7155, 0.7592], ["O", "2i", 0.1542, 0.5254, 0.8056], ["O", "2i", 0.2039, 0.9649, 0.6288], ["O", "2i", 0.3421, 0.4619, 0.3614], ["O", "2i", 0.3465, 0.8503, 0.9239]], "relaxed_in": "r²SCAN", "starting_structure": "a guess, made by putting other elements into another crystal's structure, and relaxing or resizing it with learned potentials"}, "values": {"sites": {"Rb1": {"Vzz_1e21_V_per_m2": 5.43, "asymmetry": 0.39, "Vzz_axis": "towards a neighbouring O", "isotope": "87Rb", "quadrupole_coupling_size_MHz": 17.5, "highest_NQR_line_MHz": 8.98}, "Rb2": {"Vzz_1e21_V_per_m2": -3.9, "asymmetry": 0.5, "Vzz_axis": "towards a neighbouring O", "isotope": "87Rb", "quadrupole_coupling_size_MHz": 12.6, "highest_NQR_line_MHz": 6.55}, "Rb3": {"Vzz_1e21_V_per_m2": -5.86, "asymmetry": 0.76, "Vzz_axis": "at 42° to its shortest bond (to O)", "isotope": "87Rb", "quadrupole_coupling_size_MHz": 18.9, "highest_NQR_line_MHz": 10.3}, "Rb4": {"Vzz_1e21_V_per_m2": 7.77, "asymmetry": 0.59, "Vzz_axis": "at 74° to its shortest bond (to O)", "isotope": "87Rb", "quadrupole_coupling_size_MHz": 25.1, "highest_NQR_line_MHz": 13.3}, "Ce": {"Vzz_1e21_V_per_m2": -10.8, "asymmetry": 0.57}, "O1": {"Vzz_1e21_V_per_m2": -2.09, "asymmetry": 0.3, "isotope": "17O", "quadrupole_coupling_size_MHz": 1.3, "highest_NQR_line_MHz": 0.382}, "O2": {"Vzz_1e21_V_per_m2": -2.07, "asymmetry": 0.63, "isotope": "17O", "quadrupole_coupling_size_MHz": 1.28, "highest_NQR_line_MHz": 0.361}, "O3": {"Vzz_1e21_V_per_m2": -2.47, "asymmetry": 0.11, "isotope": "17O", "quadrupole_coupling_size_MHz": 1.53, "highest_NQR_line_MHz": 0.457}, "O4": {"Vzz_1e21_V_per_m2": -2.83, "asymmetry": 0.23, "isotope": "17O", "quadrupole_coupling_size_MHz": 1.75, "highest_NQR_line_MHz": 0.52}}}, "ground_state": {"method": "r²SCAN", "program": "dft", "energy_above_hull_meV_per_atom": 0, "magnetic_order": "none"}, "notes_on_the_results": {"notes": ["The remaining notes are on the crystal's structure and ground state.", "Learned potentials relaxed some other structures of this formula and put them higher, and DFT didn't calculate them, so one may still be lower."]}, "run_times": {"this_property": ["r²SCAN single point with electric field gradients (18 atoms, 90 k-points): 16 s on 16 vCPUs (AMD EPYC)."]}}